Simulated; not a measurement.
{"property": "capture of carriers at a defect's level", "host": "wurtzite AlN", "formula": "AlN", "space_group": "P6_3mc", "defect": "O on a site of N next to an interstitial N", "symbol": "O_N–N_i", "level": "(+1/0)", "method": "Every value is calculated by DFT, and not measured, in our plane-wave PAW DFT code. Each is under its method's name: the screened hybrid HSE06; DD-r²SCAN, which is r²SCAN with a share of 1/ε∞ = 0.236 of unscreened exact exchange; the middle-range hybrid HISS; or plain r²SCAN, whose gap is too narrow. The cell has 160 sites, on r²SCAN's lattice, with one mean-value k-point and smooth cutoffs centred on 510 eV (HSE06 and HISS) and 540 eV (DD-r²SCAN and r²SCAN). Each charge's start came from a search of many sites, shapes and spins in r²SCAN and HSE06, on an earlier build, or from further HSE06 relaxations that bettered it. HSE06 relaxed those starts. To find two states that a downhill path joins, one charge's structure is then given the other charge and relaxed. Each method relaxed both states at those spins, and followed each along the line through the minima, with closed shells kept unpolarised. Lower electronic states were searched for at both minima's structures, and not at the other points. The points take a looser SCF tolerance than the default, which moved a test's energy by under 0.2 meV. Where the carrier leaves its orbital on the defect, the difference of the two curves is extended as a straight line. Levels have Kumagai and Oba's correction (Phys. Rev. B 89, 195205), and count from that method's own band edges. The ions beyond the cell are added, as a second vibration that a point charge displaces, to the relaxation energies, Huang–Rhys factors, light, barriers and cross-sections. Cross-sections follow Alkauskas, Yan and Van de Walle (Phys. Rev. B 90, 075202), on each method's anharmonic curves. All take HSE06's electron–phonon coupling with the bands within 26 meV of the edge, uncorrected for the cell's charge, and a point charge's Sommerfeld factor at HSE06's harmonic mean mass. That analysis is by our own code. There is no spin–orbit coupling, dispersion term, vibrational entropy or narrowing of the gap by vibrations.", "lab_check": {"result": "This kind missed most of the marks that were set before it was compared with measurements. Only its levels passed. The figures are HSE06's, mostly for Si, Ge and GaN, and no gate oxide or silicon nitride was checked.", "levels": "Passed in HSE06 and DD-r²SCAN, and missed in the other two. 55 of 57 were found, and missed by 0.13 eV on average (10% of the gap), and by up to 0.67. DD-r²SCAN's missed by 0.13, HISS's by 0.18 and r²SCAN's by 0.28. Differences within a host missed by 0.14 eV, which is 90% of their mean size, though those over 0.2 eV had the right sign in 93% of pairs. The only three in oxides (Ga₂O₃ and ZnO) were all about 0.4 eV too shallow (34 to 71% of their depth). HSE06's gaps of GaN and AlN are 8% too narrow, and the other hybrids' 5 to 16% too wide. Oxides' gaps may be further off.", "relaxation_energies": "Missed. 20 were too large by 0.17 eV on average (53% of the measured mean), as an offset and not a factor, and the other hybrids' were larger still. In GaN about 0.07 eV of that comes from how the measured ones are defined. Changes within a host were good to 28%, and those over 0.1 eV had the right sign in 96% of pairs. Ten phonon energies were 37% too low, largely as they leave out the ions beyond the cell.", "light": "Missed. All 16 energies were too low, by 0.45 eV on average (17%; DD-r²SCAN's missed by 12% and HISS's by 11%) and by up to 1.3 in ZnO, though changes over 0.2 eV within a host all had the right sign. Ten widths in GaN were within 11% on average, but their order was unreliable.", "cross_sections": "Missed badly. 30 of 44 got a value. The 16 that release under three times their relaxation energy were off by a median factor of 10, and by up to 10⁵. The other 14 were off by a median factor of about 6,000, and by up to 10¹⁰ or more, nearly all too low, as were all 7 at attractive centres.", "barriers": "Missed. The cross-sections' own had a value for only 11, which missed by 0.02 eV on average, or as much as their size. Of the 16 classical barriers on the curves, 8 were under 0.1 eV, and the rest were 0.12 to 2.3 eV. So a high barrier or a small cross-section here doesn't show that the real capture is slow."}, "known_error": "A random sample, of 69 levels of 25 defects, was repeated in HSE06 in a cell about twice as large, at one k-point. In gaps over 2 eV the levels moved by 0.3% of the gap on average, the relaxation energies by 1.5% of their mean and the barriers by 5% of theirs. In narrower gaps those were 1.3%, 7% and 27%, the last mostly in a few cases. Cross-sections typically moved under twofold, but at worst by over 10⁵ (in Ge). By the later, fuller set of those repeats, about one in nine distances between the minima, and one in seven Huang–Rhys factors, moved by 10% or more. Searching 26 crossings in all coordinates changed their barriers by about 20% of their mean, and lowered 5 by over 0.1 eV. In a small cell, VASP's HSE06 repeated 172 sums of the two relaxation energies to 0.3% of their mean in the wider gaps, and to 0.5% in the narrower. In one more it ended in another electronic state, and was 55% higher. A barrier that rests on an extended curve is rough. Searching 61 defects again, with three times the random moves, found a lower state at 7 of their 183 stable charges (4%).", "definitions": "Q is the mass-weighted distance along the straight line from the higher charge's minimum (x = 0) to the lower's (x = 1). A charge's relaxation energy is its energy at the other's structure above its own minimum. Its phonon energy is from the cell's curvature along Q about that minimum, and its Huang–Rhys factor counts the phonons in its relaxation. A barrier on the curves is the least classical energy at which the two states meet, with the carrier at its band's edge. Tunnelling or a crossing off the line can make a real activation energy far lower, and a repulsive centre's field adds to it. Marcus's is (released − λ)²/4λ, for the mean relaxation energy λ, where the two are within twofold. A capture is inverted if it releases more than the final charge's relaxation energy. Light's energies are vertical ones, between the level and that band's edge. They're given where they lie in the gap and both charges keep the carrier on the defect, and don't show that it glows. A width is at half height, for a Gaussian. It takes one vibration along the line for all those in the cell, and so is narrower than they would give wherever soft and stiff ones both take part. A cross-section is for direct capture by many phonons alone, into one final structure, and is the coefficient over √(3kT/m), with the density-of-states mass. It leaves out capture through excited or hydrogen-like states, other vibrations, Auger capture and light, so a real one can be far larger. The carrier is taken to be in its band, though many oxides trap holes by themselves. A host's atom between the sites, with an empty site beside it, has sometimes just swung aside by about 1 Å, with its bonds whole. A small v is a vacancy.", "notes_with_values_in_HSE06_unless_they_name_another_method": ["Some of these results are doubtful; see the notes after them."], "band_gap_eV": {"HSE06": 5.59, "DD-r²SCAN": 6.65, "HISS": 6.62, "r²SCAN": 4.91}, "level_above_valence_band_eV": {"HSE06": 2.24, "DD-r²SCAN": 2.77, "HISS": 2.73, "r²SCAN": 1.69}, "distance_between_the_minima_u½Å": {"HSE06": 3.67, "DD-r²SCAN": 3.69, "HISS": 3.95, "r²SCAN": 3.64}, "longest_move_of_an_atom_Å": {"HSE06": 0.55, "DD-r²SCAN": 0.56, "HISS": 0.58, "r²SCAN": 0.55}, "part_of_each_relaxation_energy_from_ions_beyond_the_cell_eV": 0.2, "states": [{"charge": 1, "net_spin_μB": 1, "structure_in_HSE06": "One O lies on a 4-fold site of N, with 3 Al at 1.88 Å. One N lies 0.74 Å from a 4-fold site of N, with 1 N at 1.36 Å and 3 Al at 1.86 to 1.97 Å. Those two atoms are 4.45 Å apart. Of the host's other atoms, these have drawn apart: N–Al from 1.89 to 2.59 Å and N–Al from 1.89 to 2.57 Å.", "relaxation_energy_eV": {"HSE06": 1.29, "DD-r²SCAN": 1.4, "HISS": 1.46, "r²SCAN": 1.18}, "phonon_energy_meV": {"HSE06": 44, "DD-r²SCAN": 45, "HISS": 51, "r²SCAN": 42}, "Huang_Rhys_factor": {"HSE06": 27.0, "DD-r²SCAN": 29.0, "HISS": 26.0, "r²SCAN": 25.0}}, {"charge": 0, "net_spin_μB": 0, "structure_in_HSE06": "One O lies on a 4-fold site of N, with 3 Al at 1.88 Å. One N lies 0.84 Å from a 4-fold site of N, with 1 N at 1.46 Å and 4 Al at 1.75 to 2.08 Å. Those two atoms are 4.37 Å apart. Of the host's other atoms, these have drawn apart: N–Al from 1.89 to 2.92 Å.", "relaxation_energy_eV": {"HSE06": 1.19, "DD-r²SCAN": 1.24, "HISS": 1.23, "r²SCAN": 1.17}, "phonon_energy_meV": {"HSE06": 62, "DD-r²SCAN": 63, "HISS": 68, "r²SCAN": 61}, "Huang_Rhys_factor": {"HSE06": 18.0, "DD-r²SCAN": 18.0, "HISS": 17.0, "r²SCAN": 18.0}}], "electron_capture": {"reaction": "O_N–N_i(+1) + e⁻ → O_N–N_i(0)", "centre": "attractive", "energy_released_eV": {"HSE06": 3.36, "DD-r²SCAN": 3.88, "HISS": 3.89, "r²SCAN": 3.22}, "barrier_on_the_curves_eV": {"HSE06": "not found, as the level stops moving", "DD-r²SCAN": "not found, as the level stops moving", "HISS": "not found, as the level stops moving", "r²SCAN": "not found, as the level stops moving"}, "Marcus's_barrier_eV": {"HSE06": 0.9, "DD-r²SCAN": 1.24, "HISS": 1.2, "r²SCAN": 0.88}, "emitted_light_eV": {"HSE06": 2.16, "DD-r²SCAN": 2.64, "HISS": 2.65, "r²SCAN": 2.05}, "absorbed_light_that_frees_the_carrier_eV": {"HSE06": 4.64, "DD-r²SCAN": 5.28, "HISS": 5.34, "r²SCAN": 4.4}, "no_cross_section": "The curves give none."}, "hole_capture": {"reaction": "O_N–N_i(0) + h⁺ → O_N–N_i(+1)", "centre": "neutral", "energy_released_eV": {"HSE06": 2.24, "DD-r²SCAN": 2.77, "HISS": 2.73, "r²SCAN": 1.69}, "Marcus's_barrier_eV": {"HSE06": 0.2, "DD-r²SCAN": 0.4, "HISS": 0.36, "r²SCAN": 0.06}, "emitted_light_eV": {"HSE06": 0.95, "DD-r²SCAN": 1.37, "HISS": 1.27, "r²SCAN": 0.5}, "its_width_at_0_K_eV": {"HSE06": 0.5, "DD-r²SCAN": 0.52, "HISS": 0.54}, "absorbed_light_that_frees_the_carrier_eV": {"HSE06": 3.43, "DD-r²SCAN": 4.01, "HISS": 3.97, "r²SCAN": 2.86}, "doubts_on_the_cross_section": "In HSE06, HISS and r²SCAN the curves cross close to the minimum at which the coupling was taken, where a coupling that is linear in the move vanishes, so the cross-section may be off tenfold or more, mostly by being too small.", "direct_multiphonon_cross_section_at_300_K_cm²": {"HSE06": 8.2e-19, "DD-r²SCAN": 8.2e-21, "HISS": 4.6e-20, "r²SCAN": 2.4e-17}, "its_range_among_the_hybrids_in_decades": 2.0, "in_HSE06": {"coupling_eV_per_u½Å": 0.03, "coupling_taken_at": "O_N–N_i(0)", "Sommerfeld_factor_at_300_K": 1.0, "coefficient_at_300_K_cm³_per_s": 7.6e-12, "cross_section_cm²": {"150 K": 8.1e-19, "450 K": 1.2e-18}, "its_activation_energy_near_300_K_eV": 0.01}}, "agreement_between_methods": {"the_level_lies": {"in the gap's lower half": "HSE06, DD-r²SCAN, HISS and r²SCAN"}, "the_electron's_capture_is": {"inverted": "HSE06, DD-r²SCAN, HISS and r²SCAN"}, "the_hole's_capture_is": {"inverted": "HSE06, DD-r²SCAN, HISS and r²SCAN"}, "range_of_λ_among_the_hybrids_as_percent_of_its_mean": 8}, "atoms_in_HSE06": {"orbital_that_takes_the_carrier": "By Löwdin's projections at x = 0.4 and one k-point, which can make like atoms differ, it has 50% on N2 (mostly p) and 25% on N1 (mostly p), and 2% on the half of the atoms that is furthest from the defect.", "bonds_and_near_distances_that_change_most_Å_from_+1_to_0": ["N2–Al2 2.570 → 1.853", "Al7–N1 2.472 → 2.052", "Al2–N1 1.859 → 2.085", "Al1–N1 1.856 → 1.748", "N2–N1 1.356 → 1.463", "N1–Al6 1.967 → 1.862"], "columns": "atom | place at x = 0, in Å from the defect's middle | move to x = 1, in Å | moments at x = 0 and 1, in μB | Bader charges likewise", "nearest_atoms": ["N1 | 0.16 0.10 -2.22 | -0.34 0.18 0.11 | 0.20 0.00 | -1.51 -1.72", "O1 | -0.16 -0.10 2.22 | 0.00 0.01 0.02 | 0.00 0.00 | -1.76 -1.77", "N2 | -0.60 -0.36 -3.24 | 0.45 -0.32 0.03 | 0.54 0.00 | -1.10 -1.65", "Al1 | -0.09 1.94 -2.16 | -0.08 0.09 0.02 | 0.03 0.00 | 2.48 2.48", "Al2 | 1.62 -1.05 -2.16 | -0.22 -0.01 -0.13 | 0.03 0.00 | 2.48 2.50", "Al3 | -1.73 -1.00 2.73 | 0.00 -0.01 -0.01 | 0.00 0.00 | 2.50 2.50", "Al4 | -0.17 1.72 2.71 | 0.00 0.01 -0.01 | 0.00 0.00 | 2.50 2.50", "Al5 | 1.41 -1.01 2.72 | -0.01 0.00 0.00 | 0.00 0.00 | 2.50 2.50", "Al6 | -0.14 -0.08 -0.28 | -0.02 0.05 0.01 | 0.01 0.00 | 2.49 2.49", "Al7 | -1.97 -1.15 -2.29 | 0.24 0.10 0.01 | 0.02 0.00 | 2.48 2.50"]}, "curves_in_HSE06": {"columns": "x | Q in u½Å | the cell's energy in eV above its own minimum, of O_N–N_i(+1) | of O_N–N_i(0). Brackets mark a point that the curve leaves out, as one charge's electrons are changing their state there or before it, and a dash one that wasn't obtained.", "points": ["-0.76 | -2.78 | 2.574 | (3.220)", "-0.56 | -2.06 | 1.395 | (2.147)", "-0.38 | -1.40 | 0.612 | (1.476)", "-0.26 | -0.95 | 0.267 | (1.199)", "0.00 | 0.00 | 0.000 | (0.991)", "0.20 | 0.73 | 0.098 | 0.982", "0.40 | 1.47 | 0.281 | 0.872", "0.60 | 2.20 | 0.454 | 0.571", "0.80 | 2.94 | 0.665 | 0.194", "1.00 | 3.67 | 1.090 | 0.000", "1.18 | 4.34 | 1.879 | 0.251", "1.28 | 4.68 | 2.498 | 0.625", "1.39 | 5.12 | 3.579 | 1.436", "1.51 | 5.53 | (4.983) | 2.645"]}, "host_crystal": {"primitive_cell_Å": ["3.1071 0.0000 0.0000", "-1.5536 2.6908 0.0000", "0.0000 0.0000 4.9789"], "supercell_matrix": [[-4, 0, 0], [1, -2, 2], [2, 5, 0]], "nearest_image_Å": 12.4, "means_over_directions_in_r²SCAN": {"optical_permittivity": 4.24, "static_permittivity": 8.23, "mean_longitudinal_optical_phonon_meV": 113}, "masses_of_one_band_and_valley_in_HSE06": {"electron": {"density_of_states": 0.3, "harmonic_mean": 0.3}, "hole": {"density_of_states": 1.6, "harmonic_mean": 0.64}}}, "notes_on_the_results": {"notes_with_values_in_HSE06_unless_they_name_another_method": ["This O_N–N_i(0) lies 0.32 eV above the lowest that was found at that charge, and so is metastable. The level between the two charges' lowest states is at 1.92 eV from the valence band's edge.", "In HSE06, DD-r²SCAN, HISS and r²SCAN the level stops moving along the line before it reaches the conduction band. An excited state, which an extended curve may follow, or other motions could still take it there, so this doesn't show that electrons are captured slowly.", "In HSE06 and DD-r²SCAN the curves leave out one or more points at or between the minima, from where the energy or slope breaks from their trend, so barriers beyond that are less sure.", "In HISS the carrier changes its orbital on the defect between the minima. The curves keep to one orbital, so barriers beyond that change are less sure.", "At the charge +1 the two parts aren't bonded to each other, but lie on opposite sides of one Al.", "At the charge 0 the two parts aren't bonded to each other, but lie on opposite sides of one Al."]}, "run_times": ["HSE06 relaxation and search for lower electronic states in our DFT code, 4 runs (161 atoms): 16 to 28 s each on one H100.", "HSE06 in our DFT code: both charges' relaxations, the points of both curves, and the searches for lower electronic states (161 atoms): 156 s on one H100.", "HSE06 relaxation of the perfect supercell, and band edges in the primitive cell, in our DFT code (160 atoms): 10 s on one H200.", "HSE06 electron–phonon couplings with the band edges in our DFT code (161 atoms): 91 s on one H100.", "DD-r²SCAN in our DFT code: both charges' relaxations, the points of both curves, and the searches for lower electronic states (161 atoms): 167 s on one H100.", "DD-r²SCAN relaxation of the perfect supercell, and band edges in the primitive cell, in our DFT code (160 atoms): 15 s on one H200.", "HISS in our DFT code: both charges' relaxations, the points of both curves, and the searches for lower electronic states (161 atoms): 196 s on one H100.", "HISS relaxation of the perfect supercell, and band edges in the primitive cell, in our DFT code (160 atoms): 26 s on one H200.", "r²SCAN in our DFT code: both charges' relaxations, the points of both curves, and the searches for lower electronic states (161 atoms): 598 s on 32 vCPUs (AMD EPYC 9755).", "r²SCAN relaxation of the perfect supercell, and band edges in the primitive cell, in our DFT code (160 atoms): 20 s on one H200."]}